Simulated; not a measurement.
{"formula": "YPd2Zn9", "space_group": "I4_1/amd", "property": "relaxed structure and formation energy", "method": {"name": "r²SCAN", "program": "dft", "known_error": "On alloys and other crystals with few anions or none in our tests, it missed measured formation enthalpies by 0.05 eV per atom and volumes by 1.5% on average. Its competing phases and elements may have used any of our builds. Put on one zero, their energies agreed within 0.13 meV per atom in nine of ten, but about one magnetic run in fifty ended in another state."}, "notes": ["A learned potential took the relaxation's first steps, and DFT finished it. No distortion of lower symmetry was looked for, except any that an order of spins or orbitals brings, so the crystal may be unstable against one.", "The hull is built from a list of measured and predicted phases of these elements, in the same method. Most of those were relaxed by a learned potential and then loosely by DFT, which in a few left the potential's cell as it was.", "In our tests the cohesive energies of 22 transition metals missed by 0.4 eV per atom on average, and a compound carries its elements' errors in proportion.", "The states at the Fermi level are averaged over about 0.1 eV.", "A label such as Zn1 counts that element's sites, in the structure's order.", "The formation energy is relative to hcp Y (ferromagnetic in r²SCAN, unlike the real metal; the moments lower that metal by about 40 meV per Y atom), fcc Pd (ferromagnetic in r²SCAN, unlike the real metal; the moments lower that metal by about 10 meV per Pd atom) and hcp Zn.", "Our list of phases has no other structure of this formula, so none was compared."], "values": {"formation_energy_eV_per_atom": -0.39, "energy_above_hull_meV_per_atom": 18, "cohesive_energy_eV_per_atom": 2.52, "band_gap_eV": 0.0, "states_at_fermi_level_per_eV_per_atom": 0.44, "unenhanced_sommerfeld_coefficient_mJ_per_K2_per_mol_of_atoms": 1.03, "density_g_per_cm3": 7.96, "volume_Å3_per_atom": 15.48, "magnetic_order": "none", "dimensions_of_bonding": 3, "is_polar": false, "nearest_neighbours_Å": {"Zn–Zn": 2.52, "Pd–Zn": 2.59, "Y–Zn": 3.24}, "neighbours": {"Y": "18 Zn (8 at 3.24, 8 at 3.32 and 2 at 3.42 Å) and 4 Pd at 3.66 Å", "Pd": "10 Zn (8 at 2.59 and 2 at 2.74 Å) and 2 Y at 3.66 Å", "Zn1": "4 Pd at 2.74 Å, 8 Zn at 2.85 Å and 2 Y at 3.42 Å", "Zn2": "8 Zn at 2.52 to 3.01 Å, 2 Pd at 2.59 Å and 2 Y at 3.24 and 3.32 Å"}, "lowest_mixture_of_other_formulas": [{"formula": "Y2PdZn16", "space_group": "R3m", "share_of_atoms": 0.5, "formation_energy_eV_per_atom": -0.332, "structure_is_from": "Alexandria"}, {"formula": "PdZn3", "space_group": "I4/mmm", "share_of_atoms": 0.316, "formation_energy_eV_per_atom": -0.376, "structure_is_from": "the Materials Project"}, {"formula": "YPd2Zn3", "space_group": "P6/mmm", "share_of_atoms": 0.184, "formation_energy_eV_per_atom": -0.668, "structure_is_by_analogy": true}], "energy_above_that_mixture_meV_per_atom": 18}, "structure": {"origin_choice": 2, "cell": {"a": 10.42, "c": 6.845}, "sites": [["Y", "4a", 0, 0.75, 0.125], ["Pd", "8d", 0, 0, 0.5], ["Zn", "4b", 0, 0.25, 0.375], ["Zn", "32i", 0.1209, 0.0429, 0.1757]], "relaxed_in": "r²SCAN", "before_relaxation": {"source": "a calculated one from the Alexandria database", "space_group": "I4_1/amd", "origin_choice": 2, "cell": {"a": 10.558, "c": 6.937}, "sites": [["Y", "4a", 0, 0.75, 0.125], ["Pd", "8d", 0, 0, 0.5], ["Zn", "4b", 0, 0.25, 0.375], ["Zn", "32i", 0.1207, 0.0436, 0.1757]]}}, "notes_on_the_results": {"notes": ["The relaxed crystal is itself among the listed phases, one from Alexandria.", "No lower state came from starting with parallel spins."]}, "run_times": {"relaxation_and_ground_state": ["The learned potential PET-MAD, first guess at the structure, which DFT may not use (24 atoms): 12 s on 4 vCPUs (AMD EPYC).", "r²SCAN single point, 2 runs (24 atoms): 20 s (96 k-points, light settings) and 26 s (32 k-points, spin-polarised) on 4 vCPUs (Intel Xeon).", "r²SCAN single point, 3 runs (24 atoms): from 8 s (96 k-points, spin-polarised, light settings) to 20 s (256 k-points) on 16 vCPUs, summing to 42 s.", "r²SCAN relaxation (24 atoms, 108 k-points, 5 steps): 20 s on 16 vCPUs (Intel Xeon).", "r²SCAN single point with band energies (24 atoms, 160 k-points, bands at 81 k-points): 14 s on 16 vCPUs (AMD EPYC).", "Together these used 24 vCPU-minutes."]}}